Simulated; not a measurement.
{"formula": "BaSrCu2O4", "space_group": "Amm2", "property": "piezoelectric response", "method": {"name": "r²SCAN, from the Berry phases and stresses of strained cells, the Born charges and the vibrations at Γ, at 0 K, with those charges from Berry phases, and with the electronic permittivity in HSE06, in its magnetic order and averaged over that order's domains", "program": "dft", "known_error": "In our tests of r²SCAN on three crystals like wurtzite, d₃₃ was 2 to 20% from the measured one, and a soft crystal's coefficients, or those whose electrons' and atoms' parts largely cancel, can be much further off; none of those tests was on a magnet."}, "notes": ["Perturbation theory here doesn't take r²SCAN with spin, so the electronic permittivity, on which k² and g rest in part, is HSE06's. In our tests HSE06's electronic permittivity was 5% below the measured one in MnO, and 7 to 25% below PBEsol+U's in four oxides.", "The coefficients are the independent ones of one structural domain, in Voigt's notation, with x along a and y in the plane of a and b. e is for a held strain, and d for a free crystal. Both change sign in the inverted crystal.", "The remaining notes are on the crystal's structure and ground state.", "r²SCAN can choose the wrong magnetic order, or give one to a crystal that really has none."], "caution": "Some of these results are doubtful; see the notes after them.", "structure": {"cell": {"a": 3.974, "b": 3.785, "c": 16.406}, "sites": [["Ba", "2a", 0, 0, 0], ["Sr", "2b", 0.5, 0, 0.3319], ["Cu", "2a", 0, 0, 0.7288], ["Cu", "2b", 0.5, 0, 0.6064], ["O", "2a", 0, 0, 0.6151], ["O", "2a", 0, 0, 0.8427], ["O", "2b", 0.5, 0, 0.4887], ["O", "2b", 0.5, 0, 0.7226]], "relaxed_in": "r²SCAN", "starting_structure": "a calculated one from the Open Quantum Materials Database"}, "values": {"largest_longitudinal_e_C_per_m2": 0.38, "largest_longitudinal_d_pC_per_N": 11.4, "largest_shear_d_pC_per_N": 31.0, "size_of_hydrostatic_d_pC_per_N": 0.1, "largest_longitudinal_g_mV_m_per_N": 91.3, "largest_thickness_coupling_k2_percent": 1.2, "largest_shear_thickness_coupling_k2_percent": null, "largest_clamped_film_e31f_C_per_m2": 0.84, "largest_harvesting_figure_GPa": null, "e_C_per_m2": {"e15": 0.16, "e24": -0.47, "e31": -0.17, "e32": 0.1, "e33": -0.22}, "d_pC_per_N": {"d15": 2.5, "d24": -31.0, "d31": -0.8, "d32": 2.0, "d33": -1.3}, "elastic_constants_GPa": {"C11": 194, "C12": 44.2, "C13": 83.5, "C22": 107, "C23": 65.1, "C33": 214, "C44": 15.3, "C55": 63.1, "C66": 35.3}}, "ground_state": {"method": "r²SCAN", "program": "dft", "energy_above_hull_meV_per_atom": 21, "magnetic_order": "antiferromagnetic"}, "notes_on_the_results": {"notes": ["The longitudinal e is largest in size along (x, y, z) = (0.00, 0.74, 0.67), at −0.38 C/m². Of that, −0.02 comes from the electrons with the atoms held, and −0.36 from the atoms' shifts, to which the vibration at 102 cm⁻¹ (46% Sr and 44% O, by kinetic energy) gives −0.31.", "A plate's most nearly longitudinal thickness vibration has a coupling k² of up to 1.2%, with the plate's normal along (x, y, z) = (0.00, 0.80, 0.59). Along it, the static permittivity with the cell held is 13.3, and the stiffness against stretching is 115 GPa. A shear thickness vibration's k² is too unsure to count as a result, since a small error in the forces would change it by more than a quarter.", "In a film that its substrate holds in the plane, the transverse coefficient e₃₁,f, which is the charge on its faces for a stretch in the plane, is up to 0.84 C/m² in size, with the film's normal along (x, y, z) = (0.00, 0.95, 0.32). With that normal, e₃₁,f is +0.84 C/m² for a stretch along (x, y, z) = (0.00, −0.32, 0.95), against +0.22 for one across that. Of the +0.84, +0.06 comes from the electrons with the atoms held, and +0.78 from the atoms' shifts, which follow the vibration at 102 cm⁻¹ (46% Sr and 44% O, by kinetic energy). Its square over the permittivity is too unsure to count as a result, since a small error in the forces would change that by more than a quarter.", "In size, the largest longitudinal d is 11.4 pC/N, along (x, y, z) = (0.00, 0.81, 0.59). The largest voltage coefficient g of a plate with electrodes on its faces, which is d over the free crystal's permittivity, both along its normal, is 91.3 mV m/N, along (x, y, z) = (0.00, 0.75, 0.67). The largest shear coefficient of any cut is 31.0 pC/N in size, with the field along b, and the shear in a plane that contains the field. The hydrostatic coefficient, which is the polarisation that an equal pressure on all sides gives, is 0.1 pC/N in size. For a field along the polar axis, in whichever sense gives the larger result, the least of the three principal strain coefficients is −1.3 pC/N.", "Those oversensitive figures came out as follows: the shear k² 9.8% and e₃₁,f²/ε 5.2 GPa.", "For comparison, the crystal was relaxed again and calculated wholly in PBEsol, with a U of 7 eV on Cu. Its volume there is 1.6% smaller. Its gap on the k-mesh is then 1.20 eV. That gives a largest longitudinal e of 0.52 C/m² and d of 23.5 pC/N, though a small error in the forces would change that d by more than a quarter. That relaxation, and any run in PBEsol with phonons or Berry phases, count in this record's times, but not in its values.", "The remaining notes are on the crystal's structure and ground state.", "Without a U, the gap in r²SCAN of a compound with moments on an open d shell can be several times too narrow."]}, "run_times": {"this_property": ["r²SCAN finite-difference Γ-point phonons with their ground state (16 atoms, 96 k-points, spin-polarised): 9.6 min on 16 vCPUs (AMD EPYC).", "r²SCAN single point with Berry-phase polarisation, 62 runs (16 atoms, spin-polarised): from 21 s (144 k-points) to 79 s (245 k-points) on 16 vCPUs (AMD EPYC), summing to 57 min.", "HSE06 single point (16 atoms, 36 k-points, spin-polarised): 44 s on 16 vCPUs (AMD EPYC).", "HSE06 DFPT permittivity and Born charges with their ground state (16 atoms, 36 k-points, further k-points of its own for the field's response, spin-polarised): 8.7 min on 32 vCPUs (AMD EPYC).", "PBEsol+U single point, 4 runs (16 atoms, spin-polarised): from 12 s (24 k-points, light settings) to 28 s (50 k-points) on 4 vCPUs (AMD EPYC), summing to 77 s.", "PBEsol+U single point (16 atoms, 196 k-points, spin-polarised): 20 s on 16 vCPUs (AMD EPYC).", "PBEsol+U search for the lowest filling of the orbitals, 2 runs (16 atoms, 12 k-points, spin-polarised, light settings): 11 to 15 s each on 4 vCPUs (AMD EPYC).", "PBEsol+U relaxation (16 atoms, 50 k-points, spin-polarised, 6 steps): 17 s on 16 vCPUs (AMD EPYC).", "PBEsol+U single point with band energies, 3 runs (16 atoms, 196 k-points, spin-polarised): from 31 s (bands at 15 k-points) to 56 s (bands at 156 k-points) on 16 vCPUs (AMD EPYC), summing to 2.3 min.", "PBEsol+U DFPT Γ-point phonons, permittivity and Born charges with their ground state (16 atoms, 112 k-points, further k-points of its own for the field's response, spin-polarised): 5.6 min on 16 vCPUs (AMD EPYC).", "PBEsol+U single point with Berry-phase polarisation, 13 runs (16 atoms, 144 k-points, spin-polarised): 16 to 28 s each on 16 vCPUs (AMD EPYC), summing to 5.3 min.", "Together these used 26 vCPU-hours."]}}